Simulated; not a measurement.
{"series": "Films of melt-quenched TaN between two crystals of Mo(110)", "what_changes": "the film's thickness", "about": "These values are gathered from the members' own records, and the series may have further members that aren't given here. A pair of members is compared in the methods that have both. The methods disagree on it if two put it in opposite orders, each by more than any stated margin, and it's otherwise too close to tell if one is within that margin. Signs are counted likewise. A percentage is null where the mean size is within the margin. Agreement between methods doesn't show that they're right.", "quantities": [{"quantity": "the specific resistance at 300 K, in fΩ m²", "methods_and_checks": ["Landauer transmission at zero bias between perfect leads, by plane-wave DFT, with every method on one structure. The value is 1/G − (1/G₁ + 1/G₂)/2, where G₁ and G₂ are the ballistic conductances of the two leads alone. Each quenched film is another random sample. In our first ten, a film's three samples spanned a median 19% in resistance, and 5% (but up to 42%) in rigid work. So a difference of that size between members may be chance, however well the methods agree on it. This method missed its lab check. On sharp joins of 27 pairs of elemental metals, the main method differed from the resistances measured in cold, mostly sputtered multilayers by a factor of 1.8 on average, with 16 too high, and several off by over threefold. A magnet counted by a quarter of the sum of its two spins' resistances. Without the 4 pairs that mix most in those samples the mean factor was 1.6. Where two pairs' measurements differ by over 75%, it ordered them rightly 83% of the time. Through a layer of h-BN it was many orders of magnitude under the one measurement, whose transferred sheet may not have been in clean contact. We found no usable measurement for a conducting liner, a residue or a compound's join."], "members": [{"member": "about 5 Å of melt-quenched TaN", "note": "The film is disordered, apart from any layering: in its most ordered slice of 16 heavy atoms, the strongest Bragg peak off the normal has 0.75 of a lattice's amplitude, against 0.62 for random places. Of its 18 N atoms, the lower lead bonds to 5 and the upper to 4. So its formula is only what was put in, and its own metal has less N to itself than in bulk TaN. Other samples, in r²SCAN: 2.62 (0.65 J/m² higher) and 2.26 (0.69 J/m² higher).", "r²SCAN": 2.49, "PBEsol": 2.29, "LAK": 2.68}, {"member": "about 10 Å of melt-quenched TaN", "note": "The film is disordered, apart from any layering: in its most ordered slice of 16 heavy atoms, the strongest Bragg peak off the normal has 0.73 of a lattice's amplitude, against 0.70 for random places. Of its 35 N atoms, the lower lead bonds to 4 and the upper to 5. Other samples, in r²SCAN: 3.4 (0.09 J/m² higher) and 3.42 (0.11 J/m² higher).", "r²SCAN": 4.32, "PBEsol": 3.91, "LAK": 4.69}, {"member": "about 15 Å of melt-quenched TaN", "note": "The film is disordered, apart from any layering: in its most ordered slice of 16 heavy atoms, the strongest Bragg peak off the normal has 0.81 of a lattice's amplitude, against 0.71 for random places. Of its 53 N atoms, the lower lead bonds to 6 and the upper to 4. Other samples, in r²SCAN: 5.68 (0.05 J/m² higher) and 5.94 (0.12 J/m² higher).", "r²SCAN": 5.74, "PBEsol": 5.24, "LAK": 6.15}, {"member": "about 20 Å of melt-quenched TaN", "note": "The film is disordered, apart from any layering: in its most ordered slice of 16 heavy atoms, the strongest Bragg peak off the normal has 0.83 of a lattice's amplitude, against 0.72 for random places. Of its 70 N atoms, the lower lead bonds to 5 and the upper to 6. Other samples, in r²SCAN: 7.8 (0.23 J/m² higher) and 7.72 (0.38 J/m² higher).", "r²SCAN": 8.51, "PBEsol": 7.84, "LAK": 9.06}], "agreement": {"margin": 0.02, "all methods": {"on_each_member's_sign": {"agree": 4, "disagree": 0}, "on_each_pair's_order": {"agree": 6, "disagree": 0}}, "PBEsol against r²SCAN": {"on_each_member's_sign": {"agree": 4, "disagree": 0}, "on_each_pair's_order": {"agree": 6, "disagree": 0}, "mean_difference": -0.445, "mean_absolute_difference_as_percent_of_the_mean_size": 8.5, "mean_absolute_difference_in_changes_between_members_as_percent_of_their_mean_size": 7.7}, "LAK against r²SCAN": {"on_each_member's_sign": {"agree": 4, "disagree": 0}, "on_each_pair's_order": {"agree": 6, "disagree": 0}, "mean_difference": 0.38, "mean_absolute_difference_as_percent_of_the_mean_size": 7.2, "mean_absolute_difference_in_changes_between_members_as_percent_of_their_mean_size": 5.7}}}, {"quantity": "the least rigid work of separation that was found, in J/m²", "methods_and_checks": ["Plane-wave DFT, at 0 K, with the other methods as single points. Each quenched film is another random sample. In our first ten, a film's three samples spanned a median 19% in resistance, and 5% (but up to 42%) in rigid work. So a difference of that size between members may be chance, however well the methods agree on it. The stack is parted at the weakest rigid cut that was found, which may run through the film, along one of its faces or just inside a lead. The rigid work of separation leaves each half's atoms as they were. Works of adhesion missed our lab check, on 12 similar pairs, nearly all with Cu. Clean cells at 0 K differed from the measurements, most of which were made hot, by 99% of their size on average (10 too high)."], "members": [{"member": "about 5 Å of melt-quenched TaN", "note": "The film is disordered, apart from any layering: in its most ordered slice of 16 heavy atoms, the strongest Bragg peak off the normal has 0.75 of a lattice's amplitude, against 0.62 for random places. Of its 18 N atoms, the lower lead bonds to 5 and the upper to 4. So its formula is only what was put in, and its own metal has less N to itself than in bulk TaN. The cut parts the whole film cleanly from the upper lead. Other samples, in r²SCAN: 5.36 and 5.31.", "r²SCAN": 5.84, "PBEsol": 6.05, "RPBE": 4.98}, {"member": "about 10 Å of melt-quenched TaN", "note": "The film is disordered, apart from any layering: in its most ordered slice of 16 heavy atoms, the strongest Bragg peak off the normal has 0.73 of a lattice's amplitude, against 0.70 for random places. Of its 35 N atoms, the lower lead bonds to 4 and the upper to 5. The cut parts the whole film cleanly from the lower lead. Other samples, in r²SCAN: 5.31 and 4.89.", "r²SCAN": 4.64, "PBEsol": 4.86, "RPBE": 3.89}, {"member": "about 15 Å of melt-quenched TaN", "note": "The film is disordered, apart from any layering: in its most ordered slice of 16 heavy atoms, the strongest Bragg peak off the normal has 0.81 of a lattice's amplitude, against 0.71 for random places. Of its 53 N atoms, the lower lead bonds to 6 and the upper to 4. The cut leaves 1 N of the film below it and 53 Ta + 52 N above. Other samples, in r²SCAN: 5.12 and 5.03.", "r²SCAN": 4.82, "PBEsol": 5.03, "RPBE": 3.99}, {"member": "about 20 Å of melt-quenched TaN", "note": "The film is disordered, apart from any layering: in its most ordered slice of 16 heavy atoms, the strongest Bragg peak off the normal has 0.83 of a lattice's amplitude, against 0.72 for random places. Of its 70 N atoms, the lower lead bonds to 5 and the upper to 6. The cut leaves 9 N + 9 Ta of the film below it and 61 N + 61 Ta above. Other samples, in r²SCAN: 5.12 and 4.76.", "r²SCAN": 4.26, "PBEsol": 4.4, "RPBE": 3.38}], "agreement": {"margin": 0.05, "all methods": {"on_each_member's_sign": {"agree": 4, "disagree": 0}, "on_each_pair's_order": {"agree": 6, "disagree": 0}}, "PBEsol against r²SCAN": {"on_each_member's_sign": {"agree": 4, "disagree": 0}, "on_each_pair's_order": {"agree": 6, "disagree": 0}, "mean_difference": 0.195, "mean_absolute_difference_as_percent_of_the_mean_size": 4.0, "mean_absolute_difference_in_changes_between_members_as_percent_of_their_mean_size": 4.9}, "RPBE against r²SCAN": {"on_each_member's_sign": {"agree": 4, "disagree": 0}, "on_each_pair's_order": {"agree": 6, "disagree": 0}, "mean_difference": -0.83, "mean_absolute_difference_as_percent_of_the_mean_size": 17.0, "mean_absolute_difference_in_changes_between_members_as_percent_of_their_mean_size": 8.5}}}]}